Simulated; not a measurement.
{"formula": "Rb2ZnSnCl6", "space_group": "P1", "property": "relaxed structure and formation energy", "method": {"name": "r²SCAN+rVV10", "program": "dft"}, "notes": ["The values with spin–orbit coupling rest on a further run, with no atom moved. All the others leave it out.", "The hull is built from a list of measured and predicted phases of these elements, in the same method. Most of those were relaxed by a learned potential and then loosely by DFT, which in a few left the potential's cell as it was.", "A label such as Rb1 counts that element's sites, in the structure's order.", "The formation energy is relative to bcc Rb, hcp Zn, grey Sn and Cl₂ molecules.", "Our list of phases has no other structure of this formula, so none was compared.", "The gap of a halide in r²SCAN+rVV10 is typically 25 to 35% too narrow, by our tests."], "caution": "Some of these results are doubtful; see the notes after them.", "values": {"formation_energy_eV_per_atom": -1.726, "energy_above_hull_meV_per_atom": 38, "cohesive_energy_eV_per_atom": 3.19, "band_gap_eV": 3.52, "gap_is_direct": false, "least_direct_gap_eV": 3.7, "density_g_per_cm3": 3.15, "volume_Å3_per_atom": 29.94, "magnetic_order": "none", "formation_energy_with_spin_orbit_eV_per_atom": -1.723, "band_gap_with_spin_orbit_eV": 3.48, "least_direct_gap_with_spin_orbit_eV": 3.66, "dimensions_of_bonding": 3, "is_polar": true, "nearest_neighbours_Å": {"Zn–Cl": 2.25, "Sn–Cl": 2.52, "Rb–Cl": 3.26}, "neighbours": {"Rb1 and Rb2": "8 Cl at 3.26 to 3.82 Å [more Cl from 4.29 Å]", "Zn": "4 Cl (1 at 2.25, 2 at 2.27 and 1 at 2.28 Å) [ZnCl₄ tetrahedron, angles 104 to 126°]", "Sn": "6 Cl (2 at 2.52 to 2.54 and 4 at 2.90 to 3.22 Å, the nearest two 88° apart)", "Cl1": "1 Zn at 2.27 Å, 1 Sn at 3.11 Å and 3 Rb (1 at 3.35, 1 at 3.50 and 1 at 3.55 Å)", "Cl2 and Cl5": "1 Sn at 2.52 to 2.54 Å and 3 Rb at 3.34 to 3.82 Å", "Cl3": "1 Zn at 2.27 Å, 1 Sn at 3.22 Å and 3 Rb (1 at 3.26, 1 at 3.39 and 1 at 3.82 Å)", "Cl4 and Cl6": "1 Zn at 2.25 to 2.28 Å, 1 Sn at 2.90 to 2.96 Å and 2 Rb at 3.31 to 3.44 Å"}, "shortest_distances_of_other_pairs_Å": {"Rb–Zn": 3.95}, "lowest_mixture_of_other_formulas": [{"formula": "Rb2ZnCl4", "space_group": "Pnma", "share_of_atoms": 0.525, "formation_energy_eV_per_atom": -1.991, "structure_is_from": "the Materials Project"}, {"formula": "RbSn2Cl5", "space_group": "I4/mcm", "share_of_atoms": 0.4, "formation_energy_eV_per_atom": -1.53, "structure_is_by_analogy": true}, {"formula": "ZnCl2", "space_group": "P4_2/nmc", "share_of_atoms": 0.075, "formation_energy_eV_per_atom": -1.424, "structure_is_from": "the Materials Project"}], "energy_above_that_mixture_meV_per_atom": 38}, "structure": {"cell": {"a": 7.017, "b": 6.944, "c": 7.832, "alpha": 101.12, "beta": 111.37, "gamma": 113.48}, "sites": [["Rb", "1a", 0, 0, 0], ["Rb", "1a", 0.0638, 0.4953, 0.5167], ["Zn", "1a", 0.45, 0.169, 0.7229], ["Sn", "1a", 0.5318, 0.7532, 0.2458], ["Cl", "1a", 0.0849, -0.0077, 0.448], ["Cl", "1a", 0.0832, 0.5409, 0.1055], ["Cl", "1a", 0.4267, -0.0131, 0.9319], ["Cl", "1a", 0.5186, 0.5172, 0.8801], ["Cl", "1a", 0.5461, 0.4762, 0.4082], ["Cl", "1a", 0.6889, 0.0977, 0.6206]], "relaxed_in": "r²SCAN+rVV10", "before_relaxation": {"source": "a calculated one from the Alexandria database", "space_group": "P1", "cell": {"a": 7.392, "b": 7.44, "c": 7.844, "alpha": 102.74, "beta": 111.62, "gamma": 111.3}, "sites": [["Rb", "1a", 0, 0, 0], ["Rb", "1a", 0.1201, 0.5199, 0.5825], ["Zn", "1a", 0.4666, 0.19, 0.7573], ["Sn", "1a", 0.5894, 0.7872, 0.3025], ["Cl", "1a", 0.1306, 0.0663, 0.477], ["Cl", "1a", 0.1766, 0.5504, 0.1815], ["Cl", "1a", 0.4328, 0.0027, 0.9504], ["Cl", "1a", 0.5798, 0.5352, 0.9445], ["Cl", "1a", 0.6963, 0.6047, 0.5267], ["Cl", "1a", 0.7074, 0.1401, 0.655]]}}, "notes_on_the_results": {"notes": ["DFT reaches this structure both by itself and after a learned potential has taken the relaxation's first steps. No distortion of lower symmetry was looked for, except any that an order of spins or orbitals brings, so the crystal may be unstable against one.", "The crystal's relaxation moved far from the starting structure.", "Through its 4 Cl, Zn shares corners with 4 Sn. Through its 6 Cl, Sn shares corners with 4 Zn. That count leaves out Rb.", "No moments survive from a start with parallel spins.", "The band gap is indirect, from the zone-boundary point k = (0, 0, 0.5) to the zone-boundary point k = (0.5, −0.5, 0). The least direct gap lies at the zone-boundary point k = (0, 0, 0.5). Here k is in the reciprocal axes of the conventional cell."], "on_the_method": {"known_error": "On compounds with a large volume per atom in our tests, it missed measured formation enthalpies by 0.06 eV per atom and volumes by 1.7% on average. Its competing phases and elements may have used any of our builds. Put on one zero, their energies agreed within 0.13 meV per atom in nine of ten, but about one magnetic run in fifty ended in another state."}}, "run_times": {"relaxation_and_ground_state": ["The learned potential PET-MAD, first guess at the structure, which DFT may not use (10 atoms): 15 s on 4 vCPUs (AMD EPYC).", "r²SCAN+rVV10 single point, 2 runs (10 atoms): 12 s (36 k-points, spin-polarised) and 15 s (150 k-points) on 16 vCPUs (Intel Xeon).", "r²SCAN+rVV10 single point, 2 runs (10 atoms, 3×3×3 k-mesh): 16 s and 36 s (spin-polarised) on 4 vCPUs (Intel Xeon).", "r²SCAN+rVV10 relaxation, 3 runs (10 atoms): from 3 s (3×3×3 k-mesh, 2 steps) to 24 s (36 k-points, 11 steps) on 16 vCPUs, summing to 34 s.", "r²SCAN+rVV10 single point with band energies, 2 runs (10 atoms, 36 k-points): 11 s (bands at 59 k-points) and 14 s (bands at 125 k-points) on 16 vCPUs (Intel Xeon).", "r²SCAN+rVV10+SOC single point with band energies (10 atoms, 3×3×3 k-mesh, bands at 13 k-points): 7 s on 16 vCPUs (AMD EPYC).", "Together these used 29 vCPU-minutes."]}}